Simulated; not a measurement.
{"formula": "BaFeBP2O9", "space_group": "P-1", "property": "effective masses", "method": {"name": "r²SCAN+U without spin–orbit coupling or phonons, as the bare bands' conductivity masses, averaged over each edge's carriers at 300 K", "program": "The DFT code and BoltzTraP2 26.3.1"}, "notes": ["A carrier's mass is the harmonic mean over directions.", "The distance to the next band is the least at one k-point, among the states within 0.1 eV of the edge.", "The moments are held in their order, which a real crystal may have lost at 300 K. Another order, even of nearly the same energy, can halve or double a heavy mass.", "Values are capped at 50 mₑ. A heavier mass is only rough, and the interpolation's noise can make it far too light.", "These masses can depend strongly on the U, and with the same U two codes differed by a quarter in one of our tests. Real carriers in such a crystal may hop as small polarons, which are left out.", "The remaining notes are on the crystal's structure and ground state.", "In our tests on oxides, the gap in r²SCAN with a U missed measured ones by 0.5 eV on average, and was about as often too wide as too narrow.", "r²SCAN+U can choose the wrong magnetic order, or give one to a crystal that really has none."], "caution": "Some of these results are doubtful; see the notes after them.", "values": {"electron_mass_mₑ": "over 50", "electron_masses_by_direction_mₑ": {"at 18° from [1−11]": "over 50", "at 13° from [110]": "over 50", "at 16° from [10−1]": "over 50"}, "electron_density_of_states_mass_mₑ": 26, "effective_density_of_conduction_states_at_300_K_per_cm3": 3.2e+21, "distance_to_the_next_conduction_band_of_its_spin_eV": 0.01, "hole_mass_mₑ": 28, "hole_masses_by_direction_mₑ": {"at 17° from [1−11]": 13, "at 24° from [111]": 47, "at 20° from [10−1]": "over 50"}, "hole_density_of_states_mass_mₑ": 15, "effective_density_of_valence_states_at_300_K_per_cm3": 1.4e+21, "distance_to_the_next_valence_band_of_its_spin_eV": 0.0}, "structure": {"cell": {"a": 5.289, "b": 8.037, "c": 8.21, "alpha": 88.62, "beta": 87.95, "gamma": 79.77}, "sites": [["Ba", "2i", 0.2278, 0.1338, 0.3089], ["Fe", "2i", 0.2223, 0.2104, 0.8062], ["B", "2i", 0.3741, 0.5436, 0.7386], ["P", "2i", 0.2771, 0.8132, 0.9444], ["P", "2i", 0.2992, 0.705, 0.4261], ["O", "2i", 0.0051, 0.7847, 0.9908], ["O", "2i", 0.0489, 0.8115, 0.3669], ["O", "2i", 0.2127, 0.4369, 0.7937], ["O", "2i", 0.2375, 0.6637, 0.6074], ["O", "2i", 0.254, 0.9501, 0.8071], ["O", "2i", 0.3715, 0.5369, 0.3348], ["O", "2i", 0.4221, 0.8576, 0.0887], ["O", "2i", 0.4462, 0.6545, 0.865], ["O", "2i", 0.4853, 0.1896, 0.5855]], "relaxed_in": "r²SCAN+U (U = 2.5 eV on Fe)", "starting_structure": "a calculated one from the Alexandria database"}, "ground_state": {"method": "r²SCAN+U", "program": "dft", "energy_above_hull_meV_per_atom": 23, "magnetic_order": "antiferromagnetic"}, "notes_on_the_results": {"notes": ["Electrons: 440 mₑ at 18° from [1−11], 550 at 13° from [110] and 1900 at 16° from [10−1], with a harmonic mean of 640. Their density-of-states mass, with all bands and valleys, is 25.5 mₑ. At the edge's own wavevector, the next band of its spin lies 0.03 eV higher. Among the states within 0.1 eV of the edge, that vertical distance falls to about 0.01 eV.", "Holes: 13.4 mₑ at 17° from [1−11], 47.3 at 24° from [111] and 75 at 20° from [10−1], with a harmonic mean of 27.5. Their density-of-states mass, with all bands and valleys, is 14.9 mₑ. At the edge's own wavevector, the next band of its spin lies 0.07 eV lower. Among the states within 0.1 eV of the edge, that vertical distance falls to zero.", "The magnetic cell is twice as large as the crystal's primitive cell. That folds the bands, so the next band can be the same one, brought from another wavevector."], "on_the_method": {"known_error": "We have no test on magnets or on bands as narrow as its electrons' and holes', whose masses depend strongly on the functional and the U, and whose real carriers often hop as small polarons."}}, "run_times": {"this_property": ["r²SCAN+U single point with band energies, 8 runs (56 atoms, 64 k-points, spin-polarised): from 94 s (bands at 2 k-points) to 6.6 min (bands at 160 k-points) on 16 vCPUs (AMD EPYC), summing to 34 min.", "BoltzTraP2, band interpolation and Boltzmann transport (56 atoms, 26 bands, 258 irreducible k-points): 12 s on 4 vCPUs (AMD EPYC).", "Together these used 9.0 vCPU-hours."]}}